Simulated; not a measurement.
{"formula": "Ta4CuGe", "space_group": "P4/mcc", "property": "relaxed structure and formation energy", "method": {"name": "r²SCAN", "program": "dft", "known_error": "On alloys and other crystals with few anions or none in our tests, it missed measured formation enthalpies by 0.05 eV per atom and volumes by 1.5% on average. Its competing phases and elements may have used any of our builds. Put on one zero, their energies agreed within 0.13 meV per atom in nine of ten, but about one magnetic run in fifty ended in another state."}, "notes": ["A learned potential took the relaxation's first steps, and DFT finished it. No distortion of lower symmetry was looked for, except any that an order of spins or orbitals brings, so the crystal may be unstable against one.", "The values with spin–orbit coupling rest on a further run, with no atom moved. All the others leave it out.", "The hull is built from a list of measured and predicted phases of these elements, in the same method. Most of those were relaxed by a learned potential and then loosely by DFT, which in a few left the potential's cell as it was.", "In our tests the cohesive energies of 22 transition metals missed by 0.4 eV per atom on average, and a compound carries its elements' errors in proportion.", "The states at the Fermi level are averaged over about 0.1 eV.", "The formation energy is relative to bcc Ta, fcc Cu and diamond Ge."], "structure": {"cell": {"a": 6.226, "c": 5.055}, "sites": [["Ta", "8m", 0.1508, 0.3357, 0], ["Cu", "2a", 0, 0, 0.25], ["Ge", "2c", 0.5, 0.5, 0.25]], "relaxed_in": "r²SCAN", "before_relaxation": {"source": "a calculated one from the Alexandria database", "space_group": "P4/mcc", "cell": {"a": 6.27, "c": 5.081}, "sites": [["Ta", "8m", 0.1508, 0.3367, 0], ["Cu", "2a", 0, 0, 0.25], ["Ge", "2c", 0.5, 0.5, 0.25]]}}, "values": {"formation_energy_eV_per_atom": -0.181, "energy_above_hull_meV_per_atom": 75, "cohesive_energy_eV_per_atom": 6.78, "band_gap_eV": 0.0, "states_at_fermi_level_per_eV_per_atom": 0.79, "unenhanced_sommerfeld_coefficient_mJ_per_K2_per_mol_of_atoms": 1.86, "density_g_per_cm3": 14.58, "volume_Å3_per_atom": 16.33, "magnetic_order": "none", "formation_energy_with_spin_orbit_eV_per_atom": -0.188, "band_gap_with_spin_orbit_eV": 0.0, "states_at_fermi_level_with_spin_orbit_per_eV_per_atom": 0.8, "dimensions_of_bonding": 3, "is_polar": false, "nearest_neighbours_Å": {"Cu–Cu": 2.53, "Ge–Ge": 2.53, "Ta–Cu": 2.62}, "neighbours": {"Ta": "2 Cu at 2.62 Å, 2 Ge at 2.71 Å and 11 Ta at 2.78 to 3.40 Å", "Cu": "2 Cu at 2.53 Å and 8 Ta at 2.62 Å", "Ge": "2 Ge at 2.53 Å and 8 Ta at 2.71 Å"}, "lowest_mixture_of_other_formulas": [{"formula": "Ta3Ge", "space_group": "P4_2/n", "share_of_atoms": 0.667, "formation_energy_eV_per_atom": -0.329, "structure_is_from": "the Materials Project"}, {"formula": "Ta", "space_group": "P-42_1m", "share_of_atoms": 0.167, "formation_energy_eV_per_atom": -0.01, "lies_below_the_elements_reference": true, "structure_is_from": "the Materials Project"}, {"formula": "Cu", "share_of_atoms": 0.167}], "energy_above_that_mixture_meV_per_atom": 40}, "notes_on_the_results": {"notes": ["The crystal lies 75 meV per atom above another structure of this formula, one built by analogy with a form of Zr₄CuGe, in space group I422. That structure has a formation energy of −0.256 eV per atom and 16.3 Å³ per atom, and is listed with 6 atoms in its primitive cell. On its own mesh of k-points, that structure's gap is zero in r²SCAN.", "No lower state came from starting with parallel or opposed spins."]}, "run_times": {"relaxation_and_ground_state": ["The learned potential PET-MAD, first guess at the structure, which DFT may not use (12 atoms): 13 s on 4 vCPUs (AMD EPYC).", "r²SCAN single point, 10 runs (12 atoms): from 19 s (48 k-points, spin-polarised) to 53 s (160 k-points, spin-polarised, light settings) on 4 vCPUs (Intel Xeon), summing to 5.9 min.", "r²SCAN single point, 2 runs (24 atoms, 80 k-points, spin-polarised, light settings): 29 to 47 s each on 16 vCPUs (Intel Xeon).", "r²SCAN relaxation (12 atoms, 180 k-points, 6 steps): 10 s on 16 vCPUs (Intel Xeon).", "r²SCAN single point with band energies (12 atoms, 250 k-points, bands at 115 k-points): 20 s on 16 vCPUs (Intel Xeon).", "r²SCAN single point with density of states (12 atoms, 108 k-points, 864-point k-mesh for the density of states): 34 s on 4 vCPUs (Intel Xeon).", "r²SCAN+SOC single point with density of states (12 atoms, 108 k-points, 864-point k-mesh for the density of states): 30 s on 16 vCPUs (Intel Xeon).", "Together these used 63 vCPU-minutes."]}}